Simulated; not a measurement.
{"formula": "TaNbCS2", "space_group": "P3m1", "property": "band gap", "method": {"name": "HSE06, without phonons or spin–orbit coupling, but for the values that name the coupling", "program": "dft", "known_error": "In our tests HSE06 closed several narrow gaps, of up to 0.3 eV, and an optical one of 0.75 eV. A zero can also be false where the real crystal has a lower symmetry."}, "notes": ["The calculation keeps the crystal's symmetry, so it could miss a gap that needs orbitals or charges to order, or atoms to pair."], "values": {"band_gap_eV": 0.0, "band_gap_with_spin_orbit_eV": 0.0}, "structure": {"cell": {"a": 3.277, "c": 8.632}, "sites": [["Ta", "1a", 0, 0, 0], ["Nb", "1b", "1/3", "2/3", 0.2749], ["C", "1c", "2/3", "1/3", 0.1343], ["S", "1a", 0, 0, 0.4622], ["S", "1b", "1/3", "2/3", 0.8136]], "relaxed_in": "r²SCAN+rVV10", "starting_structure": "a calculated one from the Open Quantum Materials Database"}, "ground_state": {"method": "r²SCAN+rVV10", "program": "dft", "energy_above_hull_meV_per_atom": 31, "band_gap_eV": 0.0, "band_gap_with_spin_orbit_eV": 0.0, "magnetic_order": "none"}, "notes_on_the_results": {"notes": ["When HSE06 is made self-consistent with spin–orbit coupling, there is still no gap."]}, "run_times": {"this_property": ["HSE06 single point with band energies (5 atoms, 243 k-points, bands at 5 k-points): 49 s on 16 vCPUs (AMD EPYC).", "HSE06 single point (5 atoms, 243 k-points): 23 s on 16 vCPUs (AMD EPYC).", "r²SCAN+SOC single point with band energies (5 atoms, 400 k-points, with a search for the band edges over many further k-points): 14 s on 16 vCPUs (AMD EPYC).", "HSE06+SOC single point with band energies (5 atoms, 243 k-points, bands at 3 k-points): 2.5 min on 16 vCPUs (AMD EPYC).", "r²SCAN single point, 2 runs (5 atoms): 6 s (144 k-points) and 16 s (1,125 k-points) on 4 vCPUs (AMD EPYC).", "r²SCAN single point with band energies (5 atoms, 576 k-points, bands at 323 k-points): 14 s on 4 vCPUs (AMD EPYC).", "Together these used 66 vCPU-minutes."]}}